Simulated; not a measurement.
{"formula": "C8H15FN6O4S", "space_group": "P-1", "property": "electric field gradients and quadrupole couplings", "method": {"name": "r²SCAN+rVV10", "program": "dft", "known_error": "In our tests on 74 crystals, 83 quadrupole couplings of various elements lay typically 10% from the measured ones, and within 25% four times in five, though small ones can be far off."}, "notes": ["The gradients are for atoms at rest. Vzz is the tensor's principal value of largest size. A coupling is the size of eQVzz/h, for the isotope's tabulated quadrupole moment Q (Stone, IAEA, INDC(NDS)-0833, 2021). A site's number counts its element's sites in the structure's order.", "Our tests had no ²H, and no ¹⁴N in a molecule. Where water or a CH₃, NH₃ or NH₄ group turns, a measured coupling is an average, and can be far smaller.", "The remaining notes are on the crystal's structure and ground state.", "In a crystal of molecules, the gap in r²SCAN+rVV10 was typically 35 to 45% narrower than by G₀W₀ in our tests."], "caution": "Some of these results are doubtful; see the notes after them.", "structure": {"cell": {"a": 8.345, "b": 8.386, "c": 10.493, "alpha": 111.85, "beta": 95.81, "gamma": 104.56}, "sites": [["C", "2i", 0.0543, 0.1395, 0.4148], ["C", "2i", 0.1688, 0.1912, 0.0719], ["C", "2i", 0.1936, 0.6296, 0.1992], ["C", "2i", 0.2478, 0.2741, 0.8874], ["C", "2i", 0.2801, 0.9207, 0.5759], ["C", "2i", 0.3254, 0.1792, 0.102], ["C", "2i", 0.4038, 0.5642, 0.3411], ["C", "2i", 0.4484, 0.2224, 0.0252], ["H", "2i", 0.0159, -0.0061, 0.3513], ["H", "2i", 0.0449, 0.4168, 0.7709], ["H", "2i", 0.0161, 0.2579, 0.9416], ["H", "2i", 0.0849, 0.1723, 0.527], ["H", "2i", 0.0971, 0.5188, 0.3265], ["H", "2i", 0.0702, 0.1667, 0.1287], ["H", "2i", 0.1623, 0.211, 0.3856], ["H", "2i", 0.2471, 0.888, 0.464], ["H", "2i", 0.2926, 0.0614, 0.6397], ["H", "2i", 0.313, 0.7476, 0.0045], ["H", "2i", 0.3502, 0.8116, 0.867], ["H", "2i", 0.3551, 0.3906, 0.6994], ["H", "2i", 0.3961, 0.8904, 0.6001], ["H", "2i", 0.3908, 0.4692, 0.566], ["H", "2i", 0.4418, 0.6662, 0.188], ["O", "2i", 0.1612, 0.8458, 0.7779], ["O", "2i", 0.1726, 0.6953, 0.1121], ["O", "2i", 0.2026, 0.3092, 0.7854], ["O", "2i", 0.3048, 0.5122, 0.4091], ["N", "2i", 0.0682, 0.5632, 0.2523], ["N", "2i", 0.1314, 0.2399, 0.9655], ["N", "2i", 0.3541, 0.6248, 0.2416], ["N", "2i", 0.4051, 0.2683, 0.9201], ["N", "2i", 0.3949, 0.78, 0.9452], ["N", "2i", 0.4346, 0.4321, 0.6415], ["S", "2i", 0.1159, 0.7777, 0.6198], ["F", "2i", 0.371, 0.1333, 0.2072]], "relaxed_in": "r²SCAN+rVV10", "starting_structure": "a measured one from the Crystallography Open Database"}, "values": {"sites": {"C1": {"Vzz_1e21_V_per_m2": 2.04, "asymmetry": 0.2}, "C2": {"Vzz_1e21_V_per_m2": -2.93, "asymmetry": 0.6}, "C3": {"Vzz_1e21_V_per_m2": 2.64, "asymmetry": 0.52}, "C4": {"Vzz_1e21_V_per_m2": 2.29, "asymmetry": 0.73}, "C5": {"Vzz_1e21_V_per_m2": 2.04, "asymmetry": 0.2}, "C6": {"Vzz_1e21_V_per_m2": 4.67, "asymmetry": 0.27}, "C7": {"Vzz_1e21_V_per_m2": 2.64, "asymmetry": 0.55}, "C8": {"Vzz_1e21_V_per_m2": 2.94, "asymmetry": 0.27}, "H1": {"Vzz_1e21_V_per_m2": 2.71, "asymmetry": 0.02, "isotope": "2H", "quadrupole_coupling_size_MHz": 0.187, "highest_NQR_line_MHz": 0.141}, "H2": {"Vzz_1e21_V_per_m2": 3.03, "asymmetry": 0.19, "isotope": "2H", "quadrupole_coupling_size_MHz": 0.209, "highest_NQR_line_MHz": 0.167}, "H3": {"Vzz_1e21_V_per_m2": 2.66, "asymmetry": 0.2, "isotope": "2H", "quadrupole_coupling_size_MHz": 0.184, "highest_NQR_line_MHz": 0.147}, "H4": {"Vzz_1e21_V_per_m2": 2.73, "asymmetry": 0.03, "isotope": "2H", "quadrupole_coupling_size_MHz": 0.189, "highest_NQR_line_MHz": 0.143}, "H5": {"Vzz_1e21_V_per_m2": 3.37, "asymmetry": 0.15, "isotope": "2H", "quadrupole_coupling_size_MHz": 0.233, "highest_NQR_line_MHz": 0.183}, "H6": {"Vzz_1e21_V_per_m2": 2.61, "asymmetry": 0.08, "isotope": "2H", "quadrupole_coupling_size_MHz": 0.18, "highest_NQR_line_MHz": 0.139}, "H7": {"Vzz_1e21_V_per_m2": 2.73, "asymmetry": 0.03, "isotope": "2H", "quadrupole_coupling_size_MHz": 0.188, "highest_NQR_line_MHz": 0.143}, "H8": {"Vzz_1e21_V_per_m2": 2.82, "asymmetry": 0.02, "isotope": "2H", "quadrupole_coupling_size_MHz": 0.195, "highest_NQR_line_MHz": 0.147}, "H9": {"Vzz_1e21_V_per_m2": 2.74, "asymmetry": 0.03, "isotope": "2H", "quadrupole_coupling_size_MHz": 0.189, "highest_NQR_line_MHz": 0.143}, "H10": {"Vzz_1e21_V_per_m2": 2.93, "asymmetry": 0.19, "isotope": "2H", "quadrupole_coupling_size_MHz": 0.202, "highest_NQR_line_MHz": 0.161}, "H11": {"Vzz_1e21_V_per_m2": 3.29, "asymmetry": 0.14, "isotope": "2H", "quadrupole_coupling_size_MHz": 0.227, "highest_NQR_line_MHz": 0.178}, "H12": {"Vzz_1e21_V_per_m2": 2.82, "asymmetry": 0.23, "isotope": "2H", "quadrupole_coupling_size_MHz": 0.195, "highest_NQR_line_MHz": 0.157}, "H13": {"Vzz_1e21_V_per_m2": 2.79, "asymmetry": 0.04, "isotope": "2H", "quadrupole_coupling_size_MHz": 0.193, "highest_NQR_line_MHz": 0.147}, "H14": {"Vzz_1e21_V_per_m2": 3.12, "asymmetry": 0.19, "isotope": "2H", "quadrupole_coupling_size_MHz": 0.215, "highest_NQR_line_MHz": 0.172}, "H15": {"Vzz_1e21_V_per_m2": 2.53, "asymmetry": 0.26, "isotope": "2H", "quadrupole_coupling_size_MHz": 0.175, "highest_NQR_line_MHz": 0.142}, "O1": {"Vzz_1e21_V_per_m2": 16.5, "asymmetry": 0.32, "isotope": "17O", "quadrupole_coupling_size_MHz": 10.2, "highest_NQR_line_MHz": 3.01}, "O2": {"Vzz_1e21_V_per_m2": -12.1, "asymmetry": 0.95, "isotope": "17O", "quadrupole_coupling_size_MHz": 7.46, "highest_NQR_line_MHz": 1.99}, "O3": {"Vzz_1e21_V_per_m2": -12.0, "asymmetry": 0.99, "isotope": "17O", "quadrupole_coupling_size_MHz": 7.4, "highest_NQR_line_MHz": 1.96}, "O4": {"Vzz_1e21_V_per_m2": -12.5, "asymmetry": 0.82, "isotope": "17O", "quadrupole_coupling_size_MHz": 7.72, "highest_NQR_line_MHz": 2.1}, "N1": {"Vzz_1e21_V_per_m2": -6.6, "asymmetry": 0.46, "Vzz_axis": "at 86° to the line to its nearest atom, an H", "isotope": "14N", "quadrupole_coupling_size_MHz": 3.26, "highest_NQR_line_MHz": 2.82}, "N2": {"Vzz_1e21_V_per_m2": -5.73, "asymmetry": 0.52, "Vzz_axis": "at 89° to the line to its nearest atom, an H", "isotope": "14N", "quadrupole_coupling_size_MHz": 2.83, "highest_NQR_line_MHz": 2.5}, "N3": {"Vzz_1e21_V_per_m2": -7.6, "asymmetry": 0.46, "Vzz_axis": "at 89° to the line to its nearest atom, an H", "isotope": "14N", "quadrupole_coupling_size_MHz": 3.76, "highest_NQR_line_MHz": 3.25}, "N4": {"Vzz_1e21_V_per_m2": -6.03, "asymmetry": 0.89, "Vzz_axis": "at 59° to its shortest bond (to C)", "isotope": "14N", "quadrupole_coupling_size_MHz": 2.98, "highest_NQR_line_MHz": 2.9}, "N5": {"Vzz_1e21_V_per_m2": -5.86, "asymmetry": 0.49, "Vzz_axis": "at 90° to the line to its nearest atom, an H", "isotope": "14N", "quadrupole_coupling_size_MHz": 2.9, "highest_NQR_line_MHz": 2.53}, "N6": {"Vzz_1e21_V_per_m2": -6.83, "asymmetry": 0.43, "Vzz_axis": "at 89° to the line to its nearest atom, an H", "isotope": "14N", "quadrupole_coupling_size_MHz": 3.38, "highest_NQR_line_MHz": 2.9}, "S": {"Vzz_1e21_V_per_m2": -19.8, "asymmetry": 0.27, "isotope": "33S", "quadrupole_coupling_size_MHz": 33.3, "highest_NQR_line_MHz": 16.8}, "F": {"Vzz_1e21_V_per_m2": 28.6, "asymmetry": 0.06}}}, "ground_state": {"method": "r²SCAN+rVV10", "program": "dft", "energy_above_hull_meV_per_atom": 152, "magnetic_order": "none"}, "notes_on_the_results": {"notes": ["By Löwdin's projections, N1's p orbital along the axis of Vzz holds 1.65 electrons, and the two across it 1.30 each on average; N3's p orbital along the axis of Vzz holds 1.62 electrons, and the two across it 1.25 each on average; N6's p orbital along the axis of Vzz holds 1.66 electrons, and the two across it 1.30 each on average. These counts move charge from anions to cations, so they compare only between sites with like neighbours, and to about 0.03 electron. In our tests such counts followed large changes of a gradient, but not always those of about 10%.", "Where the asymmetry is near 1, Vzz's sign and axis say little.", "The remaining notes are on the crystal's structure and ground state.", "Its volume ends 7% smaller than in the measured structure from which it began. The calculation leaves out thermal and zero-point expansion."]}, "run_times": {"this_property": ["r²SCAN+rVV10 single point with electric field gradients (70 atoms, 72 k-points): 35 s on 16 vCPUs (Intel Xeon).", "r²SCAN+rVV10 single point (70 atoms, 72 k-points): 70 s on 16 vCPUs (Intel Xeon).", "Together these used 28 vCPU-minutes."]}}